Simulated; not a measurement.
{"formula": "Cu3Mn3Te2O16", "space_group": "Cm", "property": "band gap", "method": {"name": "HSE06, without phonons or spin–orbit coupling", "program": "dft", "known_error": "In our tests on 44 magnetic insulators of 3d metals, HSE06 missed the measured gap, mostly an edge of absorption, by 0.7 eV on average, and was usually too wide."}, "notes": ["The least direct gap is taken within one spin.", "HSE06's band edges were sought on its k-mesh, at points where the ground state's bands lie at or near their edges, and where its own levels pointed to a narrower gap. So a place that symmetry doesn't fix is usually taken from those bands, and is only rough.", "HSE06 can hold up moments and open a false gap in a compound that is really a metal, as many with one d electron or a mixed valence are.", "HSE06 with spin–orbit coupling isn't set up here for magnets.", "Spin–orbit coupling, which is left out, may change this gap.", "Coordinates of k are in the reciprocal axes of the conventional cell.", "The remaining notes are on the crystal's structure and ground state.", "r²SCAN binds monovalent Cu in oxides too weakly against divalent Cu and the metal, by about 0.1 eV for each Cu atom in our test against measurement. So it makes Cu₂O unstable against CuO and Cu, though the real one is stable.", "r²SCAN+U can choose the wrong magnetic order, or give one to a crystal that really has none."], "caution": "The crystal's structure or ground state is in some doubt; see the notes after the results.", "structure": {"cell": {"a": 10.278, "b": 5.672, "c": 9.166, "beta": 93.89}, "sites": [["Cu", "2a", 0, 0, 0], ["Cu", "4b", 0.0877, 0.253, 0.4977], ["Mn", "2a", 0.3372, 0, 0.5029], ["Mn", "4b", 0.254, 0.2512, 0.9979], ["Te", "2a", 0.4951, 0, 0.773], ["Te", "2a", 0.8468, 0, 0.2771], ["O", "2a", 0.0157, 0, 0.3739], ["O", "2a", 0.1753, 0, 0.5858], ["O", "2a", 0.1784, 0, 0.0925], ["O", "2a", 0.3363, 0, 0.8942], ["O", "2a", 0.4951, 0, 0.4093], ["O", "2a", 0.6377, 0, 0.6403], ["O", "2a", 0.695, 0, 0.122], ["O", "2a", 0.8251, 0, 0.8972], ["O", "4b", 0.0821, 0.254, 0.8867], ["O", "4b", 0.2694, 0.2558, 0.3784], ["O", "4b", 0.4056, 0.2723, 0.128], ["O", "4b", 0.4047, 0.2201, 0.6426]], "relaxed_in": "r²SCAN+U (U = 1.7 eV on Mn)", "starting_structure": "a calculated one from the Materials Project"}, "values": {"band_gap_eV": 0.34, "gap_type": "indirect", "valence_top_at": "zone-boundary point k = (1, 0, 0)", "conduction_bottom_at": "near k = (0, 0.5, 0)", "least_direct_gap_eV": 0.44, "least_direct_gap_at": "near k = (0, 0.5, 0)", "band_gap_with_spin_orbit_eV": null, "sizes_of_the_largest_moments_within_atomic_spheres_μB": {"Mn": 2.66, "Cu": 1.04, "O": 0.23}}, "ground_state": {"method": "r²SCAN+U", "program": "dft", "energy_above_hull_meV_per_atom": 83, "band_gap_eV": 0.0, "band_gap_with_spin_orbit_eV": 0.0, "magnetic_order": "ferrimagnetic", "kind_of_order_is_decided_in_this_method": false}, "notes_on_the_results": {"notes": ["Both edges belong to the majority spin.", "The remaining notes are on the crystal's structure and ground state.", "The magnetic order is undecided, since the lowest states are too close to rank with confidence.", "The crystal comes out as a metal with its U, which suits insulators: a U favours moments, and an order of charges or orbitals that would open a gap can be missed."]}, "run_times": {"this_property": ["HSE06 single point with band energies, 3 runs (24 atoms, 64 k-points, spin-polarised): from 3.0 min to 3.5 min (both of those: bands at 6 k-points) on 16 vCPUs (AMD EPYC), summing to 9.7 min.", "PBEsol+U single point, 6 runs (24 atoms, 15 k-points, spin-polarised): 17 to 28 s each on 4 vCPUs (AMD EPYC), summing to 2.3 min.", "PBEsol+U search for the lowest filling of the orbitals (24 atoms, 15 k-points, spin-polarised, light settings): 2.2 min on 4 vCPUs (AMD EPYC).", "Together these used 2.9 vCPU-hours."]}}